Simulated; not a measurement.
{"formula": "MgPt2In2", "space_group": "Pmmn", "property": "relaxed structure and formation energy", "method": {"name": "r²SCAN", "program": "our DFT code", "known_error": "On alloys and other crystals with few anions or none in our tests, it missed measured formation enthalpies by 0.05 eV per atom and volumes by 1.5% on average. Its competing phases and elements may have used any of our builds. Put on one zero, their energies agreed within 0.13 meV per atom in nine of ten, but about one magnetic run in fifty ended in another state."}, "notes": ["A learned potential took the relaxation's first steps, and DFT finished it. No distortion of lower symmetry was looked for, except any that an order of spins or orbitals brings, so the crystal may be unstable against one.", "The values with spin–orbit coupling rest on a further run, with no atom moved. All the others leave it out. In our tests on six compounds, our DFT code and VASP differed by 0.01 eV per atom on average in the coupling's effect on the formation energy.", "The hull is built from a list of measured and predicted phases of these elements, in the same method. Most of those were relaxed by a learned potential and then loosely by DFT, which in a few left the potential's cell as it was.", "In our tests the cohesive energies of 22 transition metals missed by 0.4 eV per atom on average, and a compound carries its elements' errors in proportion.", "The states at the Fermi level are averaged over about 0.1 eV.", "A label such as Pt1 counts that element's sites, in the structure's order.", "The formation energy is relative to hcp Mg, fcc Pt and tetragonal In.", "Our list of phases has no other structure of this formula, so none was compared."], "values": {"formation_energy_eV_per_atom": -0.682, "energy_above_hull_meV_per_atom": 47, "cohesive_energy_eV_per_atom": 4.26, "band_gap_eV": 0.0, "states_at_fermi_level_per_eV_per_atom": 0.4, "unenhanced_sommerfeld_coefficient_mJ_per_K2_per_mol_of_atoms": 0.93, "density_g_per_cm3": 10.98, "volume_Å3_per_atom": 19.49, "magnetic_order": "none", "formation_energy_with_spin_orbit_eV_per_atom": -0.652, "band_gap_with_spin_orbit_eV": 0.0, "states_at_fermi_level_with_spin_orbit_per_eV_per_atom": 0.41, "dimensions_of_bonding": 3, "is_polar": false, "nearest_neighbours_Å": {"Pt–In": 2.74, "Mg–Pt": 2.75}, "neighbours": {"Mg": "6 Pt (2 at 2.75, 2 at 2.78 and 2 at 2.79 Å) and 5 In (4 at 3.17 and 1 at 3.18 Å)", "Pt1": "4 Mg (2 at 2.78 and 2 at 2.79 Å), 4 In (2 at 2.79 and 2 at 2.80 Å) and 5 Pt (4 at 3.17 and 1 at 3.24 Å)", "Pt2": "6 In (4 at 2.74 and 2 at 2.77 Å), 2 Mg at 2.75 Å and 1 Pt at 3.24 Å", "In1": "4 Pt (2 at 2.74 and 2 at 2.77 Å), 5 In (4 at 3.17 and 1 at 3.22 Å) and 1 Mg at 3.18 Å", "In2": "6 Pt (2 at 2.74, 2 at 2.79 and 2 at 2.80 Å), 4 Mg at 3.17 Å and 1 In at 3.22 Å"}, "lowest_mixture_of_other_formulas": [{"formula": "PtIn2", "space_group": "Fm-3m", "share_of_atoms": 0.6, "formation_energy_eV_per_atom": -0.608, "structure_is_from": "the Materials Project"}, {"formula": "MgPt", "space_group": "P4/mmm", "share_of_atoms": 0.4, "formation_energy_eV_per_atom": -0.912, "structure_is_by_analogy": true}], "energy_above_that_mixture_meV_per_atom": 47}, "structure": {"origin_choice": 2, "cell": {"a": 4.474, "b": 4.478, "c": 9.728}, "sites": [["Mg", "2a", 0.25, 0.25, 0.1705], ["Pt", "2b", 0.25, 0.75, 0.001], ["Pt", "2b", 0.25, 0.75, 0.3343], ["In", "2a", 0.25, 0.25, 0.4971], ["In", "2a", 0.25, 0.25, 0.8279]], "relaxed_in": "r²SCAN", "before_relaxation": {"source": "a calculated one from the Alexandria database", "space_group": "Pmmn", "origin_choice": 2, "cell": {"a": 4.493, "b": 4.503, "c": 9.879}, "sites": [["Mg", "2a", 0.25, 0.25, 0.1706], ["Pt", "2b", 0.25, 0.75, 0.001], ["Pt", "2b", 0.25, 0.75, 0.3342], ["In", "2a", 0.25, 0.25, 0.4965], ["In", "2a", 0.25, 0.25, 0.8272]]}}, "notes_on_the_results": {"notes": ["No lower state came from starting with parallel or opposed spins."]}, "run_times": {"relaxation_and_ground_state": ["The learned potential PET-MAD, first guess at the structure, which DFT may not use (10 atoms): 9 s on 4 vCPUs (AMD EPYC).", "Our DFT code, r²SCAN single point, 10 runs (10 atoms): from 9 s (160 k-points, light settings) to 27 s (168 k-points, spin-polarised, light settings) on 4 vCPUs (AMD EPYC), summing to 2.5 min.", "Our DFT code, r²SCAN single point, 4 runs (20 atoms, spin-polarised, light settings): from 15 s (84 k-points) to 18 s (96 k-points) on 16 vCPUs (AMD EPYC), summing to 65 s.", "Our DFT code, r²SCAN relaxation, 2 runs (10 atoms, 4 steps): 7 s (196 k-points) and 15 s (486 k-points) on 16 vCPUs (AMD EPYC).", "Our DFT code, r²SCAN single point with band energies (10 atoms, 252 k-points, bands at 228 k-points): 13 s on 16 vCPUs (AMD EPYC).", "Our DFT code, r²SCAN single point with density of states (10 atoms, 147 k-points, 1,176-point k-mesh for the density of states): 11 s on 16 vCPUs (AMD EPYC).", "Our DFT code, r²SCAN+SOC single point with density of states (10 atoms, 147 k-points, 1,176-point k-mesh for the density of states): 42 s on 16 vCPUs (AMD EPYC).", "Together these used 51 vCPU-minutes."]}}